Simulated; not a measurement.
{"formula": "NaHoSe2", "space_group": "R-3m", "property": "Seebeck coefficient against doping and temperature", "of": {"carriers": "holes"}, "method": {"name": "Boltzmann equation at a constant relaxation time, on r²SCAN's bands with spin–orbit coupling and without rVV10", "program": "VASP 6.6.1 and BoltzTraP2 26.3.1", "known_error": "In our only tests with gaps over 1 eV in r²SCAN, on three oxides and TiCoSb, whose gaps reach 2.2 eV, it fell short of all 14 measured coefficients, typically by a third."}, "notes": ["The bands are VASP's, with its own PAW files, since our DFT code can't give spin–orbit coupling with the PAW files that we made to hold 4f in the core. So their gap without the coupling can differ from the ground state's.", "BoltzTraP2 interpolated the bands from 232 k-points that symmetry leaves distinct, and misses further points near the edges by about 1 meV.", "Each mass is that of one parabolic band with as many holes and the same conductivity or Seebeck coefficient.", "The values without an axis are for grains of all orientations side by side.", "While one sign of carrier conducts, the coefficient depends on how the relaxation time changes with energy, and not on its length. The second set of values has scattering in proportion to the density of states, which in doped crystals missed measurements by more, nearly always falling short, and sometimes had the wrong sign.", "Doping only moves the Fermi level in the static crystal's bands, which is crude at 10²¹ per cm³. Phonon drag and polarons are left out, and whether the crystal can be so doped or so heated isn't calculated.", "The remaining notes are on the crystal's structure and ground state.", "Ho is calculated as trivalent, with its 4f electrons held in the core, so their moment and levels are left out. Its PAW file is pslibrary's, regenerated with an added f projector that was set by agreement with VASP.", "The gap in r²SCAN+rVV10 is usually too narrow, but the 4f levels that are left out, above all Pr's and Tb's, can really lie inside a wide gap, and make the real one narrower still."], "structure": {"cell": {"a": 4.085, "c": 20.578}, "sites": [["Na", "3a", 0, 0, 0], ["Ho", "3b", 0, 0, 0.5], ["Se", "6c", 0, 0, 0.2439]], "relaxed_in": "r²SCAN+rVV10", "starting_structure": "a calculated one from the Materials Project"}, "values": {"net_doping_per_cm3": [1e+18, 1e+19, 1e+20, 1e+21], "seebeck_coefficient_microvolt_per_K": {"300 K": [450, 260, 120, 44], "600 K": [587, 391, 215, 86], "900 K": [664, 467, 278, 121]}, "seebeck_coefficient_with_scattering_by_density_of_states_microvolt_per_K": {"300 K": [371, 182, 38, 23], "600 K": [484, 288, 116, 41], "900 K": [560, 363, 179, 60]}, "seebeck_coefficient_by_axis_microvolt_per_K": {"a": {"300 K": [447, 256, 114, 43], "600 K": [579, 383, 207, 85], "900 K": [658, 460, 272, 121]}, "c": {"300 K": [492, 304, 172, 49], "600 K": [647, 450, 264, 90], "900 K": [702, 504, 309, 122]}}, "conductivity_over_relaxation_time_1e18_per_ohm_m_s": {"300 K": [0.045, 0.43, 3.4, 23], "600 K": [0.033, 0.33, 3.0, 23], "900 K": [0.027, 0.27, 2.6, 21]}, "conductivity_over_relaxation_time_by_axis_1e18_per_ohm_m_s": {"a": {"300 K": [0.063, 0.6, 4.6, 28], "600 K": [0.044, 0.43, 3.8, 27], "900 K": [0.035, 0.35, 3.3, 26]}, "c": {"300 K": [0.01, 0.1, 1.1, 14], "600 K": [0.012, 0.12, 1.2, 13], "900 K": [0.012, 0.12, 1.2, 12]}}, "fermi_level_below_the_valence_band_top_eV": {"300 K": [-0.07, -0.01, 0.08, 0.27], "600 K": [-0.21, -0.09, 0.04, 0.26], "900 K": [-0.39, -0.21, -0.02, 0.23]}, "conductivity_mass_in_electron_masses": {"300 K": [0.62, 0.65, 0.83, 1.2], "600 K": [0.85, 0.87, 0.95, 1.3], "900 K": [1.0, 1.0, 1.1, 1.3]}, "seebeck_mass_in_electron_masses": {"300 K": [0.72, 0.74, 0.97, 1.5], "600 K": [1.0, 1.0, 1.2, 1.5], "900 K": [1.3, 1.3, 1.3, 1.5]}, "highest_power_factor_over_relaxation_time_1e10_W_per_m_K2_s": {"300 K": 6.3, "600 K": 18, "900 K": 32}, "doping_at_that_power_factor_per_cm3": {"300 K": 4e+20, "600 K": 5e+20, "900 K": 7e+20}, "seebeck_coefficient_at_that_power_factor_microvolt_per_K": {"300 K": 80, "600 K": 123, "900 K": 140}, "with_a_coefficient_of_at_least_100_microvolt_per_K": {"highest_power_factor_over_relaxation_time_1e10_W_per_m_K2_s": {"300 K": 5.7}, "doping_at_that_power_factor_per_cm3": {"300 K": 2e+20}, "seebeck_coefficient_at_that_power_factor_microvolt_per_K": {"300 K": 100}}, "gap_of_these_bands_eV": 2.08}, "ground_state": {"method": "r²SCAN+rVV10", "program": "our DFT code", "energy_above_hull_meV_per_atom": 0, "magnetic_order_without_4f_moments": "none"}, "notes_on_the_results": {"notes": ["The bands have a gap of 2.08 eV, against a gap of 2.24 eV without spin–orbit coupling. The 4f electrons of Ho are held in the core. That leaves out their moments, which would scatter the carriers, and their levels, which may lie in the gap and trap them.", "Within 0.3 eV of their top, the valence bands have maxima at Γ (one valley) and at Γ (one valley, 0.12 eV lower).", "The highest power factor is sought among the dopings of 10¹⁷ to 10²¹ per cm³ that give the coefficient the carriers' own sign, and leave the Fermi level within 0.5 eV of the gap. At 300 K its coefficient is under 100 μV/K in size, so the carriers' own conduction of heat would leave a poor thermoelectric."]}, "run_times": {"this_property": ["VASP, r²SCAN single point, 2 runs (4 atoms): 31 s (49 k-points, light settings) and 62 s (242 k-points) on 4 vCPUs (AMD EPYC).", "VASP, r²SCAN single point with band energies (4 atoms, 108 k-points, bands at 78 k-points): 2.4 min on 4 vCPUs (AMD EPYC).", "VASP, r²SCAN+SOC single point with band energies, 3 runs (4 atoms, 108 k-points): from 4.1 min (bands at 50 k-points) to 6.8 min (bands at 101 k-points) on 16 vCPUs (AMD EPYC), summing to 16 min.", "BoltzTraP2, band interpolation and Boltzmann transport (4 atoms, 4 bands, 232 irreducible k-points): 5 s on 4 vCPUs (Intel Xeon).", "BoltzTraP2, band interpolation and search for valleys (4 atoms, 4 bands, 232 irreducible k-points): 3 s on 4 vCPUs (Intel Xeon).", "Together these used 4.6 vCPU-hours."]}}